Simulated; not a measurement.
{"material": "amorphous SiO₂/largely crystalline HfO₂ with an oxide layer of 75% B and 25% Ce", "family": "dipole layers between amorphous silica and largely crystalline hafnia", "design": {"dopant": "B", "codopant": "Ce", "share": 25}, "added_cations_1e14_per_cm2": {"B": 5.44, "Ce": 1.81}, "method": "Learned potentials made this structure. NEP89 quenched the two films, and PET-MAD relaxed them, and then, with every mass set to 25 u, melted the middle of the stack at 5000 K, held it at 3200 K for 4.5 ps, cooled it to 1400 K in 9 ps and then to 100 K, and relaxed it. r²SCAN at 500 eV (PAW, Γ point, dipole correction) then relaxed it for up to 12 steps, towards 0.12 eV/Å. Atoms tagged 0 stayed where the potentials put them, and those tagged 2 moved as one body. The undoped stacks' and crystalline oxides' values were calculated beforehand in the DFT code, with the same PAW files. A threshold shift is the vacuum step of a blank, which is the same stack with a layer of HfO₂, less this stack's.", "check_against_measurements": "This method missed its check: for six elements, differences between mean shifts were 0.32 V off, where 0.25 was allowed and predicting no change gives 0.44. That supports a large change's direction, and not its size. The other quantities are unchecked. No measured shift was compared for B. No measured shift was compared for Ce.", "limits": "There is no silicon channel, gate metal or fixed charge, and the layer was put at the interface by hand. The potentials have no explicit long-range electrostatics. PET-MAD's energies favour large dipoles more than r²SCAN's do, so it probably exaggerates differences between layers. The slab's free faces can set its gap. The melt's height is fixed by an assumed volume for each oxide, which the added thickness mostly repeats.", "note": "This is one small glass. Its step scatters from glass to glass by 0.6 to 1.2 V, depending on the layer, so only the mean of many is a prediction. A state's shares are as the DFT code divides it among the atoms, and another division would give other shares.", "zero_of_the_shifts": "The blank only adds HfO₂ to HfO₂, which should shift nothing, yet its vacuum step lies 0.26 ± 0.05 V from that of the stack with no layer, for an unknown cause. So the zero of these shifts is unsure by about that much, and those from the blank were mostly more negative than the measured ones.", "threshold_shift_of_all_cells_V": {"mean": -0.508, "standard_error": 0.073, "cells": 122, "mean_from_the_stack_with_no_layer": -0.241}, "r2SCAN": {"vacuum_step_hafnia_less_silica_eV": -1.256, "slab_gap_eV": 1.219, "highest_filled_state_shares": {"Si": 0.0, "O": 0.95, "Hf": 0.05, "B": 0.0, "Ce": 0.0}, "lowest_empty_state_shares": {"Si": 0.0, "O": 0.04, "Hf": 0.0, "B": 0.0, "Ce": 0.96}, "threshold_shift_V": -0.538, "largest_force_left_eV_per_angstrom": 0.077, "dopants": {"B": {"effective_coordination_number": 2.99, "oxygen_bond_angstrom": 1.37, "share_of_its_oxygens_on_Si": 0.25, "share_of_its_oxygens_on_Hf": 0.62}, "Ce": {"effective_coordination_number": 4.26, "oxygen_bond_angstrom": 2.175, "share_of_its_oxygens_on_Si": 0.44, "share_of_its_oxygens_on_Hf": 0.56}}, "Si_O_Si_bridges": 42, "oxygens_on_one_Si": 12, "O_O_bonds": 0}, "structure_from_the_learned_potentials": {"cell_angstrom": [10.5, 10.5, 29.0], "elements": "Si O O Si O O Si O O O O O O O O O O O Si Si O Si O O O O Si Si O O Si O O Si Si O Si O Si Si O O O O Si Si O O O O O O O Si Si O O O Si Si Si O O Si O O O Si O O O Si O O O O Hf O O O O Hf O O O O Hf O O O O O O Hf O Hf O O Hf O O O O Hf Hf Hf Hf Hf O Hf Hf Hf Hf O Hf Hf Hf O Hf O O O O Hf O Hf O O O O O O O O O O Hf O O Hf O Hf O O B O O Ce O Ce B O O O O B B O O O O B B O O", "tags": "001001101000110110010000100110111011001001111000011011011100100101110101111211211112112222121222212212221121211121221122111221112212122211222112111111111111111111111", "positions_angstrom": [[9.808, 4.388, 6.138], [6.827, 3.411, 7.932], [4.458, 9.081, 18.352], [0.954, 9.727, 6.586], [6.502, 7.398, 5.59], [5.002, 6.862, 9.942], [3.0, 4.506, 9.313], [2.878, 5.903, 8.494], [9.116, 6.349, 12.22], [0.759, 0.532, 5.6], [5.803, 4.938, 6.142], [9.678, 7.114, 7.594], [5.275, 6.136, 12.415], [1.968, 1.914, 11.233], [9.866, 4.404, 7.753], [2.884, 8.186, 9.514], [9.656, 2.252, 15.688], [4.779, 7.23, 7.427], [6.358, 0.833, 6.574], [5.636, 1.552, 11.569], [8.28, 4.0, 5.744], [10.03, 7.358, 6.03], [0.396, 3.266, 5.646], [7.738, 0.859, 7.472], [6.127, 4.584, 10.33], [0.888, 8.255, 5.904], [6.811, 3.658, 6.336], [9.737, 6.831, 10.805], [1.957, 9.922, 11.149], [4.859, 0.7, 7.29], [10.49, 4.203, 9.238], [3.024, 2.427, 13.908], [4.591, 4.49, 14.336], [3.263, 0.778, 7.724], [5.829, 3.418, 9.228], [3.511, 4.885, 10.827], [3.914, 7.117, 8.77], [10.159, 9.804, 7.608], [4.585, 2.894, 13.938], [6.037, 6.415, 6.785], [4.265, 3.652, 8.751], [9.558, 4.364, 13.961], [5.986, 2.014, 10.054], [1.574, 3.794, 9.154], [4.994, 5.591, 10.943], [0.844, 1.93, 6.451], [7.196, 6.24, 7.944], [6.655, 10.052, 5.593], [10.175, 5.834, 5.464], [1.166, 3.926, 15.507], [10.395, 5.611, 10.013], [2.39, 1.992, 7.014], [0.407, 7.953, 10.856], [2.938, 0.698, 10.849], [7.415, 8.677, 5.987], [8.508, 7.473, 9.943], [6.865, 0.766, 12.257], [3.272, 0.841, 9.298], [9.21, 0.554, 8.12], [8.287, 7.394, 8.362], [10.075, 3.765, 15.399], [6.299, 2.237, 5.729], [8.869, 8.301, 5.343], [1.992, 8.304, 10.885], [10.222, 1.77, 7.65], [7.183, 5.417, 13.949], [4.355, 0.543, 11.607], [5.594, 5.749, 13.945], [7.6, 8.695, 7.629], [9.215, 0.437, 9.724], [2.43, 9.941, 7.254], [8.758, 5.775, 13.699], [0.813, 3.454, 19.081], [9.785, 3.13, 10.219], [6.172, 5.758, 19.946], [6.289, 9.108, 23.646], [5.631, 4.627, 18.04], [2.945, 8.863, 16.251], [2.791, 9.11, 23.648], [7.059, 3.656, 16.838], [5.028, 6.68, 17.877], [9.849, 0.539, 14.807], [1.365, 0.513, 17.816], [4.536, 6.705, 21.644], [2.712, 0.402, 15.093], [3.935, 4.391, 17.043], [4.534, 2.707, 23.22], [9.787, 6.669, 23.605], [1.038, 9.43, 21.835], [2.788, 3.856, 23.657], [7.627, 5.67, 17.78], [6.285, 1.414, 23.591], [2.38, 6.539, 14.396], [2.788, 0.045, 22.114], [1.03, 1.459, 21.635], [6.29, 0.045, 22.118], [4.534, 1.454, 21.634], [10.351, 9.421, 15.75], [9.789, 0.049, 22.121], [9.789, 9.112, 23.652], [9.805, 5.965, 19.887], [4.539, 9.428, 21.829], [8.038, 1.458, 21.638], [4.539, 7.961, 23.224], [1.002, 1.445, 19.461], [7.99, 10.089, 19.203], [1.035, 2.707, 23.225], [4.89, 8.196, 16.503], [6.282, 3.856, 23.648], [2.423, 9.405, 18.359], [7.955, 6.753, 19.508], [6.391, 0.981, 16.317], [8.04, 7.961, 23.225], [6.701, 8.349, 19.841], [6.286, 5.296, 22.124], [2.786, 5.296, 22.13], [4.861, 7.555, 19.7], [0.952, 1.227, 13.746], [1.038, 7.963, 23.23], [9.786, 1.416, 23.595], [2.798, 7.76, 19.74], [2.724, 0.16, 19.969], [6.114, 9.548, 16.021], [9.788, 5.299, 22.131], [8.041, 6.707, 21.643], [2.538, 5.218, 15.938], [9.79, 0.266, 19.942], [6.274, 0.36, 20.014], [8.039, 4.181, 21.838], [8.042, 9.43, 21.832], [2.54, 5.02, 19.857], [2.788, 6.668, 23.601], [7.741, 0.566, 14.556], [2.784, 1.414, 23.586], [1.037, 4.182, 21.843], [6.291, 6.665, 23.595], [1.202, 6.552, 19.37], [7.908, 0.624, 17.598], [4.533, 4.178, 21.832], [8.036, 2.71, 23.225], [9.785, 3.858, 23.657], [4.684, 1.548, 19.459], [8.589, 8.277, 18.268], [1.034, 6.71, 21.647], [2.23, 1.367, 14.223], [5.486, 2.027, 14.885], [9.207, 6.893, 14.776], [9.961, 7.591, 16.626], [5.208, 2.854, 12.428], [10.415, 1.38, 11.202], [8.036, 4.581, 17.02], [2.861, 2.637, 19.627], [2.569, 7.437, 12.142], [2.34, 8.891, 13.928], [9.318, 4.668, 16.55], [2.089, 3.752, 19.486], [2.604, 9.55, 15.081], [5.602, 3.233, 19.365], [4.894, 1.192, 17.557], [5.198, 6.876, 15.017], [9.143, 0.375, 12.814], [7.812, 0.566, 13.196], [2.432, 7.561, 13.518], [1.43, 6.105, 17.327], [0.729, 8.298, 18.41]]}, "structure_after_r2SCAN": {"cell_angstrom": [10.5, 10.5, 29.0], "elements": "Si O O Si O O Si O O O O O O O O O O O Si Si O Si O O O O Si Si O O Si O O Si Si O Si O Si Si O O O O Si Si O O O O O O O Si Si O O O Si Si Si O O Si O O O Si O O O Si O O O O Hf O O O O Hf O O O O Hf O O O O O O Hf O Hf O O Hf O O O O Hf Hf Hf Hf Hf O Hf Hf Hf Hf O Hf Hf Hf O Hf O O O O Hf O Hf O O O O O O O O O O Hf O O Hf O Hf O O B O O Ce O Ce B O O O O B B O O O O B B O O", "tags": "001001101000110110010000100110111011001001111000011011011100100101110101111211211112112222121222212212221121211121221122111221112212122211222112111111111111111111111", "positions_angstrom": [[9.808, 4.388, 6.138], [6.827, 3.411, 7.932], [4.636, 9.451, 18.253], [0.954, 9.727, 6.586], [6.502, 7.398, 5.59], [5.013, 6.906, 9.93], [3.013, 4.518, 9.33], [2.878, 5.903, 8.494], [9.187, 6.484, 12.254], [0.759, 0.532, 5.6], [5.803, 4.938, 6.142], [9.678, 7.114, 7.594], [5.386, 6.239, 12.368], [2.015, 2.005, 11.19], [9.866, 4.404, 7.753], [2.895, 8.213, 9.484], [9.91, 2.503, 15.789], [4.779, 7.23, 7.427], [6.358, 0.833, 6.574], [5.647, 1.682, 11.606], [8.28, 4.0, 5.744], [10.03, 7.358, 6.03], [0.396, 3.266, 5.646], [7.738, 0.859, 7.472], [6.156, 4.639, 10.288], [0.888, 8.255, 5.904], [6.811, 3.658, 6.336], [9.768, 6.889, 10.806], [1.966, 10.01, 11.1], [4.859, 0.7, 7.29], [10.495, 4.242, 9.236], [3.039, 2.721, 13.817], [4.639, 4.738, 14.324], [3.263, 0.778, 7.724], [5.837, 3.448, 9.223], [3.55, 4.934, 10.83], [3.914, 7.117, 8.77], [10.159, 9.804, 7.608], [4.606, 3.146, 13.903], [6.037, 6.415, 6.785], [4.265, 3.652, 8.751], [9.649, 4.57, 14.04], [6.004, 2.066, 10.074], [1.576, 3.826, 9.169], [5.039, 5.641, 10.932], [0.844, 1.93, 6.451], [7.196, 6.24, 7.944], [6.655, 10.052, 5.593], [10.175, 5.834, 5.464], [1.352, 4.238, 15.51], [10.392, 5.635, 10.035], [2.39, 1.992, 7.014], [0.447, 8.002, 10.819], [2.976, 0.774, 10.846], [7.415, 8.677, 5.987], [8.526, 7.494, 9.94], [6.881, 0.931, 12.316], [3.319, 0.85, 9.296], [9.21, 0.554, 8.12], [8.287, 7.394, 8.362], [10.265, 4.024, 15.459], [6.299, 2.237, 5.729], [8.869, 8.301, 5.343], [2.019, 8.388, 10.848], [10.222, 1.77, 7.65], [7.263, 5.632, 13.996], [4.366, 0.673, 11.66], [5.677, 5.972, 13.93], [7.6, 8.695, 7.629], [9.235, 0.442, 9.725], [2.43, 9.941, 7.254], [8.845, 5.971, 13.758], [1.028, 3.88, 19.028], [9.772, 3.15, 10.187], [6.364, 6.171, 19.907], [6.493, 9.544, 23.605], [5.845, 5.021, 18.027], [3.057, 9.2, 16.192], [2.995, 9.547, 23.607], [7.245, 4.015, 16.821], [5.279, 7.076, 17.828], [9.932, 0.83, 14.822], [1.542, 0.914, 17.776], [4.74, 7.142, 21.603], [2.741, 0.709, 15.014], [4.131, 4.791, 17.068], [4.738, 3.144, 23.179], [9.991, 7.106, 23.564], [1.242, 9.866, 21.794], [2.991, 4.292, 23.616], [7.86, 6.034, 17.757], [6.489, 1.851, 23.55], [2.464, 6.858, 14.423], [2.992, 0.481, 22.073], [1.234, 1.896, 21.594], [6.494, 0.482, 22.077], [4.737, 1.891, 21.593], [10.492, 9.674, 15.656], [9.993, 0.486, 22.08], [9.993, 9.549, 23.612], [10.01, 6.396, 19.828], [4.742, 9.864, 21.788], [8.242, 1.895, 21.598], [4.743, 8.398, 23.183], [1.206, 1.868, 19.418], [8.19, 10.477, 19.171], [1.239, 3.144, 23.184], [5.005, 8.524, 16.423], [6.486, 4.293, 23.606], [2.61, 9.823, 18.305], [8.154, 7.146, 19.478], [6.47, 1.307, 16.297], [8.244, 8.398, 23.184], [6.902, 8.76, 19.775], [6.49, 5.732, 22.083], [2.99, 5.733, 22.089], [5.064, 7.976, 19.644], [0.971, 1.508, 13.668], [1.242, 8.4, 23.189], [9.99, 1.853, 23.554], [3.001, 8.182, 19.692], [2.92, 0.576, 19.92], [6.177, 9.898, 15.888], [9.992, 5.736, 22.09], [8.245, 7.144, 21.602], [2.718, 5.53, 15.933], [9.984, 0.688, 19.892], [6.482, 0.774, 19.968], [8.242, 4.618, 21.797], [8.246, 9.867, 21.791], [2.749, 5.443, 19.826], [2.992, 7.105, 23.56], [7.856, 1.001, 14.568], [2.988, 1.851, 23.545], [1.241, 4.619, 21.802], [6.495, 7.102, 23.554], [1.414, 6.971, 19.361], [8.037, 0.911, 17.514], [4.737, 4.615, 21.792], [8.24, 3.146, 23.184], [9.989, 4.295, 23.616], [4.879, 1.964, 19.445], [8.833, 8.644, 18.246], [1.238, 7.147, 21.606], [2.254, 1.66, 14.139], [5.486, 2.294, 14.88], [9.301, 7.111, 14.81], [10.172, 7.859, 16.62], [5.244, 3.035, 12.402], [10.462, 1.432, 11.157], [8.244, 4.913, 17.029], [3.072, 3.062, 19.593], [2.635, 7.605, 12.135], [2.543, 9.18, 13.844], [9.544, 4.94, 16.615], [2.3, 4.174, 19.448], [2.721, 9.854, 15.009], [5.826, 3.628, 19.342], [4.997, 1.536, 17.547], [5.27, 7.151, 14.944], [9.185, 0.558, 12.821], [7.878, 0.828, 13.215], [2.552, 7.831, 13.498], [1.605, 6.459, 17.295], [0.931, 8.675, 18.333]]}, "run_times": ["melt and quench of 2 cells with the learned potential PET-MAD, 64 runs (165 atoms): 2,127 to 4,550 s each on 4 vCPUs (AMD EPYC, Intel Xeon).", "r²SCAN relaxation, 126 runs (165 atoms): 375 to 9,217 s each on 16 vCPUs (AMD EPYC, Intel Xeon).", "HSE06 single point, 3 runs (165 atoms): 893 to 955 s each on 16 vCPUs (Intel Xeon).", "r²SCAN relaxation, with no result as it passed its time limit: 21,604 s on 16 vCPUs (Intel Xeon)."]}